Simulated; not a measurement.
{"formula": "Sc5Pt", "space_group": "C2/m", "property": "magnetic ground state among collinear orders", "method": {"name": "r²SCAN", "program": "dft", "known_error": "On metals with no moment on V to Ni or in an f shell in our tests, it told rightly whether a magnet has a net moment or is an antiferromagnet in 4 of 7, gave moments to 7 of 18 that have no magnetic order, and made weak magnets' moments several times too large. Its competing phases and elements may have used any of our builds. Put on one zero, their energies agreed within 0.13 meV per atom in nine of ten, but about one magnetic run in fifty ended in another state."}, "notes": ["The moments are spins alone, and a site's is that within a sphere whose radius is about 0.4 of its atom's shortest bond.", "A label such as Sc1 counts that element's sites, in the structure's order.", "The values with spin–orbit coupling rest on a further run, with no atom moved and the spins started along c. All the others leave it out.", "The polarisation is averaged over about 0.1 eV.", "r²SCAN can give a metal moments that are too large, or that the real one lacks, and can choose the wrong order."], "caution": "Some of these results are doubtful; see the notes after them.", "values": {"magnetic_order": "ferromagnetic", "kind_of_order_is_decided_in_this_method": true, "net_moment_μB_per_formula_unit": 1.21, "magnetisation_T": 0.1, "site_moments_μB": {"Sc1": 0.55, "Sc2": 0.17, "Sc3": -0.07}, "spin_polarisation_at_fermi_level_percent": 37, "with_spin_orbit": {"sizes_of_spin_moments_μB": {"Sc": {"from": 0.07, "to": 0.56}}, "net_spin_moment_μB_per_formula_unit": 1.17}, "without_it_on_the_same_k_points": {"sizes_of_spin_moments_μB": {"Sc": {"from": 0.07, "to": 0.55}}, "net_spin_moment_μB_per_formula_unit": 1.19}, "list_of_orders": [{"order": "parallel spins", "energy_meV_per_magnetic_atom": 0}, {"order": "spins opposed in none of the Sc1–Sc1 pairs at 3.42 Å, half of the Sc2–Sc2 pairs at 3.42 Å, all at 4.66 Å and all of the Sc1–Sc1 pairs at 5.83 Å", "energy_meV_per_magnetic_atom": 6.4}, {"order": "spins opposed in none of the Sc1–Sc1 pairs at 3.42 Å and all at 5.83 Å (0.3 μB on only 1/3 of the Sc)", "energy_meV_per_magnetic_atom": 17.9}]}, "structure": {"cell": {"a": 11.155, "b": 3.417, "c": 7.64, "beta": 112.08}, "sites": [["Sc", "2a", 0, 0, 0], ["Sc", "4i", 0.3317, 0, 0.2044], ["Sc", "4i", 0.3606, 0, 0.6321], ["Pt", "2c", 0, 0, 0.5]], "relaxed_in": "r²SCAN", "starting_structure": "a calculated one from the Alexandria database"}, "ground_state": {"method": "r²SCAN", "program": "dft", "energy_above_hull_meV_per_atom": 85}, "notes_on_the_results": {"notes": ["By their coarse meshes of k-points, the list's energies can be several meV off.", "This is the lowest state found from ten collinear starts. The list's distances and energies, per magnetic atom, are from rougher runs with fewer k-points, on the structure relaxed from parallel spins. With the full k-points, and relaxed only where that promised a gain, the best other state lies 4.5 meV per magnetic atom higher. The list leaves out further states, from +19.2 up. The atoms that count as magnetic here are 1/5 of the Sc."]}}